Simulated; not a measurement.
{"formula": "C16H14CuN8", "space_group": "P2_1/c", "property": "relaxed structure and formation energy", "method": {"name": "r²SCAN+rVV10", "program": "dft", "known_error": "On molecular and organic crystals with hydrogen in our tests, none with a Hubbard U, it put 14 formation energies 0.1 eV per atom below their measured enthalpies, and made volumes 5% too small, on average. Its competing phases and elements may have used any of our builds. Put on one zero, their energies agreed within 0.13 meV per atom in nine of ten, but about one magnetic run in fifty ended in another state."}, "notes": ["The hull is built from a list of measured and predicted phases of these elements, in the same method. Most of those were relaxed by a learned potential and then loosely by DFT, which in a few left the potential's cell as it was.", "In our tests the cohesive energies of 22 transition metals missed by 0.4 eV per atom on average, and a compound carries its elements' errors in proportion.", "The formation energy leaves out zero-point energy, which matters with so much hydrogen.", "The cohesive energy is relative to free atoms, and not to free molecules.", "An organic compound can lie far above the hull and still keep, since its bonds change only over high barriers.", "The groups are judged by their atoms' distances, and leave out bonds to metals.", "A label such as C1 counts that element's sites, in the structure's order.", "The formation energy is relative to fcc Cu, graphite, N₂ molecules and H₂ molecules.", "Our list of phases has no other structure of this formula, so none was compared.", "Without a U, the gap in r²SCAN+rVV10 of a compound with moments on an open d shell can be several times too narrow.", "r²SCAN+rVV10 can choose the wrong magnetic order, or give one to a crystal that really has none."], "caution": "Some of these results are doubtful; see the notes after them.", "values": {"formation_energy_eV_per_atom": 0.011, "energy_above_hull_meV_per_atom": 197, "cohesive_energy_eV_per_atom": 5.08, "band_gap_eV": 1.73, "gap_is_direct": false, "least_direct_gap_eV": 1.88, "density_g_per_cm3": 1.81, "volume_Å3_per_atom": 9.0, "magnetic_order": "ferromagnetic", "kind_of_order_is_decided_in_this_method": false, "net_moment_μB_per_formula_unit": 1.0, "covalent_groups_of_non_metals_per_formula_unit": {"C8H7N4": 2}, "dimensions_of_bonding": 0, "is_polar": false, "nearest_neighbours_Å": {"C–H": 1.08, "C–N": 1.34, "Cu–N": 1.95}, "neighbours": {"Cu": "4 N (2 at 1.95 and 2 at 2.03 Å) [CuN₄ square, angles 81 to 99°]", "C1": "1 H at 1.09 Å, 1 N at 1.34 Å and 1 C at 1.39 Å (N–C–C 122°)", "C2, C4 and C6": "1 H at 1.08 Å and 2 C at 1.39 Å (C–C–C 119°)", "C3": "3 H at 1.09 Å and 1 C at 1.48 Å", "C5": "1 N at 1.35 Å and 2 C at 1.39 and 1.44 Å", "C7 and C8": "2 N at 1.34 to 1.36 Å and 1 C at 1.44 to 1.48 Å", "N1": "2 C at 1.34 and 1.35 Å (119° apart) and 1 Cu at 2.03 Å", "N2": "1 C at 1.34 Å, 1 N at 1.35 Å (C–N–N 107°) and 1 Cu at 1.95 Å", "N3": "1 C at 1.34 Å and 1 N at 1.35 Å (C–N–N 105°)", "N4": "2 C at 1.34 and 1.36 Å (102° apart)", "H1, H2, H3, H4, H5, H6 and H7": "1 C at 1.08 to 1.09 Å"}, "lowest_mixture_of_other_formulas": [{"formula": "C", "share_of_atoms": 0.346}, {"formula": "C3H6N6", "space_group": "P2_1/c", "share_of_atoms": 0.321, "formation_energy_eV_per_atom": -0.23}, {"formula": "NH3", "space_group": "P2_13", "share_of_atoms": 0.308, "formation_energy_eV_per_atom": -0.365, "structure_is_from": "the Materials Project"}, {"formula": "Cu", "share_of_atoms": 0.026}], "energy_above_that_mixture_meV_per_atom": 197}, "structure": {"cell": {"a": 5.28, "b": 8.439, "c": 15.805, "beta": 94.48}, "sites": [["Cu", "2a", 0, 0, 0], ["C", "4e", 0.0097, 0.1063, 0.1838], ["C", "4e", 0.0855, 0.6138, 0.2369], ["C", "4e", 0.208, 0.5903, 0.9277], ["C", "4e", 0.2968, 0.5235, 0.2212], ["C", "4e", 0.3084, 0.0692, 0.8641], ["C", "4e", 0.4098, 0.0701, 0.7856], ["C", "4e", 0.4084, 0.1584, 0.9373], ["C", "4e", 0.3943, 0.7001, 0.9713], ["N", "4e", 0.0998, 0.5168, 0.3786], ["N", "4e", 0.2805, 0.1512, 0.0071], ["N", "4e", 0.4072, 0.2425, 0.0667], ["N", "4e", 0.3837, 0.7493, 0.5524], ["H", "4e", -0.0052, 0.6884, 0.1877], ["H", "4e", 0.0137, 0.6309, 0.9328], ["H", "4e", 0.1755, 0.1731, 0.1682], ["H", "4e", 0.2415, 0.5821, 0.8607], ["H", "4e", 0.2233, 0.4717, 0.9554], ["H", "4e", 0.3698, 0.5277, 0.1591], ["H", "4e", 0.4259, 0.6433, 0.7233]], "relaxed_in": "r²SCAN+rVV10", "before_relaxation": {"source": "a measured one from the Crystallography Open Database", "space_group": "P2_1/c", "cell": {"a": 5.338, "b": 9.091, "c": 15.572, "beta": 95.65}, "sites": [["Cu", "2a", 0, 0, 0], ["C", "4e", 0.0104, 0.1079, 0.1859], ["C", "4e", 0.0826, 0.6156, 0.2346], ["C", "4e", 0.2289, 0.6043, 0.9341], ["C", "4e", 0.2843, 0.5298, 0.2183], ["C", "4e", 0.2958, 0.0609, 0.8609], ["C", "4e", 0.3929, 0.0598, 0.7825], ["C", "4e", 0.3954, 0.1481, 0.9356], ["C", "4e", 0.4124, 0.7135, 0.9751], ["N", "4e", 0.0958, 0.5208, 0.3772], ["N", "4e", 0.2722, 0.1431, 0.0056], ["N", "4e", 0.3978, 0.2344, 0.0651], ["N", "4e", 0.4038, 0.7359, 0.5566], ["H", "4e", 0.0092, 0.6787, 0.1923], ["H", "4e", 0.0615, 0.6316, 0.9453], ["H", "4e", 0.15, 0.1642, 0.1759], ["H", "4e", 0.2397, 0.6026, 0.8729], ["H", "4e", 0.2674, 0.5084, 0.9576], ["H", "4e", 0.3464, 0.5323, 0.1646], ["H", "4e", 0.4702, 0.6188, 0.727]]}}, "measured": ["Measured at an unlisted temperature: a = 5.338 Å, b = 9.091 Å, c = 15.572 Å and β = 95.65° (Petrenko et al., RSC Advances, 2021; COD 7243141). The relaxed volume is 6.6% smaller. In the measured cell, the relaxed fractional coordinates put every atom but H within 0.20 Å of its measured place, and every H within 0.41 Å. A measured place of H is often rough, above all where it was found with X-rays, which hardly see H and put it too near the atom that it is bonded to."], "notes_on_the_results": {"notes": ["DFT reaches this structure both by itself and after a learned potential has taken the relaxation's first steps. No distortion of lower symmetry was looked for, except any that an order of spins or orbitals brings, so the crystal may be unstable against one.", "The lowest orders that were compared lie within 1 meV per magnetic atom of each other, so in this method the crystal would order only below about 10 K, if at all, unless other pairs of spins couple more strongly.", "Its volume ends 7% smaller and its cell's b ends 7% shorter than in the measured structure from which it began. The calculation leaves out thermal and zero-point expansion.", "The strongest bonds, judged by their lengths, form separate CuC₁₆N₈H₁₄ groups, and the shortest contact between those is H–H at 2.30 Å. Between atoms other than H it is Cu–N at 2.99 Å.", "The magnetic order is undecided, since the lowest states are too close to rank with confidence.", "The band gap runs from the top of the valence bands at the zone-boundary point k = (0.5, 0, 0) in the majority spin to the bottom of the conduction bands at a point near k = (0.33, 0, 0.17) in the other. At their nearest, the two edges' k-points lie 0.20 Å⁻¹ apart. The least direct gap within one spin lies at the zone-boundary point k = (0.5, 0, 0). Here k is in the reciprocal axes of the conventional cell."]}, "run_times": {"relaxation_and_ground_state": ["The learned potential PET-MAD, first guess at the structure, which DFT may not use (78 atoms): 45 s on 4 vCPUs (AMD EPYC).", "r²SCAN+rVV10 single point, 21 runs: from 4 s (78 atoms, 12 k-points, light settings) to 72 s (156 atoms, 24 k-points, spin-polarised, light settings) on 16 vCPUs, summing to 9.7 min.", "r²SCAN+rVV10 relaxation, 8 runs (78 atoms, spin-polarised): from 11 s (16 k-points, 2 steps) to 2.5 min (16 k-points, 15 steps) on 16 vCPUs, summing to 8.4 min.", "r²SCAN+rVV10 single point with band energies, 2 runs (78 atoms, 60 k-points, spin-polarised): 35 s (bands at 46 k-points) and 54 s (bands at 21 k-points) on 16 vCPUs.", "Together these used 5.3 vCPU-hours."]}}